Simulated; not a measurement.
{"formula": "Sr8Ca3", "space_group": "C2/m", "property": "relaxed structure and formation energy", "method": {"name": "r²SCAN", "program": "dft", "known_error": "On alloys and other crystals with few anions or none in our tests, it missed measured formation enthalpies by 0.05 eV per atom and volumes by 1.5% on average. Its competing phases and elements may have used any of our builds. Put on one zero, their energies agreed within 0.13 meV per atom in nine of ten, but about one magnetic run in fifty ended in another state."}, "notes": ["A learned potential took the relaxation's first steps, and DFT finished it. No distortion of lower symmetry was looked for, except any that an order of spins or orbitals brings, so the crystal may be unstable against one.", "The hull is built from a list of measured and predicted phases of these elements, in the same method. Most of those were relaxed by a learned potential and then loosely by DFT, which in a few left the potential's cell as it was.", "The states at the Fermi level are averaged over about 0.1 eV.", "A label such as Sr1 counts that element's sites, in the structure's order.", "The formation energy is relative to fcc Sr (ferromagnetic in r²SCAN, unlike the real metal; the moments lower that metal by about 8 meV per Sr atom) and fcc Ca.", "Our list of phases has no other structure of this formula, so none was compared."], "caution": "Some of these results are doubtful; see the notes after them.", "structure": {"cell": {"a": 13.349, "b": 5.924, "c": 15.234, "beta": 105.23}, "sites": [["Sr", "4i", 0.1814, 0, 0.2735], ["Sr", "4i", 0.2732, 0, 0.9089], ["Sr", "4i", 0.366, 0, 0.5448], ["Sr", "4i", 0.4539, 0, 0.1828], ["Ca", "2a", 0, 0, 0], ["Ca", "4i", 0.0907, 0, 0.6333]], "relaxed_in": "r²SCAN", "before_relaxation": {"source": "a calculated one from the Alexandria database", "space_group": "C2/m", "cell": {"a": 13.157, "b": 5.909, "c": 14.983, "beta": 105.22}, "sites": [["Sr", "4i", 0.1812, 0, 0.2733], ["Sr", "4i", 0.2725, 0, 0.9085], ["Sr", "4i", 0.3657, 0, 0.5447], ["Sr", "4i", 0.454, 0, 0.1827], ["Ca", "2a", 0, 0, 0], ["Ca", "4i", 0.0905, 0, 0.6333]]}}, "values": {"formation_energy_eV_per_atom": 0.016, "energy_above_hull_meV_per_atom": 24, "cohesive_energy_eV_per_atom": 1.86, "band_gap_eV": 0.0, "states_at_fermi_level_per_eV_per_atom": 0.9, "unenhanced_sommerfeld_coefficient_mJ_per_K2_per_mol_of_atoms": 2.11, "density_g_per_cm3": 2.35, "volume_Å3_per_atom": 52.84, "magnetic_order": "ferromagnetic", "kind_of_order_is_decided_in_this_method": false, "net_moment_μB_per_formula_unit": 1.86, "dimensions_of_bonding": 3, "is_polar": false, "nearest_neighbours_Å": {"Ca–Ca": 4.15, "Sr–Sr": 4.15, "Sr–Ca": 4.16}, "neighbours": {"Sr1": "8 Sr (6 at 4.21 and 2 at 4.22 Å) and 4 Ca (2 at 4.22 and 2 at 4.23 Å) [cuboctahedron]", "Sr2": "4 Ca (2 at 4.20, 1 at 4.23 and 1 at 4.26 Å) and 8 Sr (6 at 4.21, 1 at 4.23 and 1 at 4.24 Å) [cuboctahedron]", "Sr3": "7 Sr at 4.15 to 4.24 Å and 5 Ca (2 at 4.16, 2 at 4.18 and 1 at 4.23 Å) [cuboctahedron]", "Sr4": "8 Sr at 4.21 to 4.24 Å and 4 Ca (2 at 4.22 and 2 at 4.23 Å) [cuboctahedron]", "Ca1": "12 Sr (4 at 4.20, 4 at 4.22 and 4 at 4.23 Å) [cuboctahedron]", "Ca2": "1 Ca at 4.15 Å and 11 Sr at 4.16 to 4.26 Å [cuboctahedron]"}, "lowest_mixture_of_other_formulas": [{"formula": "Sr2Ca", "space_group": "P-3m1", "share_of_atoms": 0.818, "formation_energy_eV_per_atom": -0.01, "structure_is_from": "our own calculations"}, {"formula": "Sr", "share_of_atoms": 0.182}], "energy_above_that_mixture_meV_per_atom": 24}, "notes_on_the_results": {"notes": ["The relaxed crystal is itself among the listed phases, one from Alexandria.", "The magnetic order is undecided, since the lowest states are too close to rank with confidence. DFT often gives a metal weak moments that the real one lacks, so this one's may not be real."]}, "run_times": {"relaxation_and_ground_state": ["The learned potential PET-MAD, first guess at the structure, which DFT may not use (11 atoms): 14 s on 4 vCPUs (AMD EPYC).", "r²SCAN single point, 2 runs (11 atoms): 14 s (60 k-points, light settings) and 39 s (25 k-points, spin-polarised) on 4 vCPUs (AMD EPYC).", "r²SCAN single point, 10 runs (11 atoms, 60 k-points, spin-polarised, light settings): 18 to 48 s each on 16 vCPUs (AMD EPYC), summing to 4.8 min.", "r²SCAN relaxation, 3 runs (11 atoms): from 25 s (180 k-points, 4 steps) to 1.8 min (180 k-points, spin-polarised, 3 steps) on 16 vCPUs (AMD EPYC), summing to 3.9 min.", "r²SCAN single point with band energies (11 atoms, 180 k-points, bands at 112 k-points, spin-polarised): 1.8 min on 16 vCPUs (AMD EPYC).", "Together these used 2.9 vCPU-hours."]}}